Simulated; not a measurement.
{"formula": "K3ErSi3O8(OH)2", "space_group": "Pnma", "property": "relaxed structure and formation energy", "method": {"name": "r²SCAN", "program": "our DFT code", "known_error": "On compounds of trivalent lanthanides with 4f in the core in our tests, it missed measured volumes by 1.5% and five formation enthalpies by 0.1 eV per atom on average. Its competing phases and elements may have used any of our builds. Put on one zero, their energies agreed within 0.13 meV per atom in nine of ten, but about one magnetic run in fifty ended in another state."}, "notes": ["A learned potential took the relaxation's first steps, and DFT finished it. No distortion of lower symmetry was looked for, except any that an order of spins or orbitals brings, so the crystal may be unstable against one.", "The hull is built from a list of measured and predicted phases of these elements, in the same method. Most of those were relaxed by a learned potential and then loosely by DFT, which in a few left the potential's cell as it was.", "A label such as K1 counts that element's sites, in the structure's order.", "Our list of phases has no other structure of this formula, so none was compared.", "Er is calculated as trivalent, with its 4f electrons held in the core, so their moment and levels are left out. Its PAW file is pslibrary's, regenerated with an added f projector that was set by agreement with VASP.", "Holding 4f in the core leaves false steps in formation energy from one lanthanide to the next. In our tests against measurement, and relative to La₂O₃, the sesquioxides in plain r²SCAN are bound too weakly by 0.4 eV for each Pr, 0.25 for Nd and 0.1 for Sm, and too strongly by up to 0.1 for Tb to Er and 0.2 for Tm. Gd's and Lu's, with 4f in the valence, are 0.15 and 0.2 too weak on that scale. The steps are smaller in alloys. The energy above the hull mostly cancels these steps. A frozen 4f shell overstates the lanthanides' contraction. In our r²SCAN tests against measured cells, insulators' volumes were typically 2% too large with Pr or Nd and 1 to 2% too small with Dy to Tm, against 0.5% too large with Y, La or Lu.", "The gap in r²SCAN is usually too narrow, but the 4f levels that are left out, above all Pr's and Tb's, can really lie inside a wide gap, and make the real one narrower still."], "values": {"formation_energy_eV_per_atom": -2.702, "energy_above_hull_meV_per_atom": 0, "band_gap_eV": 5.49, "gap_is_direct": true, "least_direct_gap_eV": 5.49, "density_g_per_cm3": 3.41, "volume_Å3_per_atom": 13.61, "magnetic_order_without_4f_moments": "none", "dimensions_of_bonding": 3, "is_polar": false, "nearest_neighbours_Å": {"H–O": 1.0, "Si–O": 1.59, "Er–O": 2.19, "K–O": 2.65}, "neighbours": {"K1": "11 O at 2.65 to 3.29 Å", "K2": "8 O at 2.71 to 3.31 Å [3 more O at 3.70 to 3.78 Å]", "Er": "6 O at 2.19 to 2.29 Å [ErO₆ octahedron, angles 84 to 97°]", "H": "1 O at 1.00 Å, facing 1 O at 1.64 Å (O–H···O 174°)", "Si1 and Si2": "4 O at 1.59 to 1.67 Å [SiO₄ tetrahedron, angles 99 to 116°]", "O1": "1 Si at 1.59 Å, 1 Er at 2.19 Å and 4 K (1 at 2.89, 1 at 2.96 and 2 at 3.31 Å)", "O2": "1 Si at 1.60 Å, 1 Er at 2.20 Å and 1 K at 2.65 Å", "O3": "1 Si at 1.62 Å, 1 Er at 2.29 Å and 2 K at 2.91 and 2.92 Å", "O4": "1 Si at 1.60 Å, 1 Er at 2.23 Å and 3 K (1 at 2.79, 1 at 2.89 and 1 at 3.10 Å)", "O5": "1 H at 1.00 Å, 1 Si at 1.67 Å and 4 K at 2.92 to 3.29 Å", "O6": "2 Si at 1.65 and 1.66 Å (130° apart) and 2 K at 2.71 and 3.22 Å"}, "shortest_distances_of_other_pairs_Å": {"Si–Si": 3.0, "K–Si": 3.3, "Er–Si": 3.38, "K–Er": 3.64, "K–K": 3.71}, "lowest_mixture_of_other_formulas": [{"formula": "KHSiO3", "space_group": "Cmce", "share_of_atoms": 0.474, "formation_energy_eV_per_atom": -2.34, "structure_is_from": "the Materials Project"}, {"formula": "K3ErSi2O7", "space_group": "P6_3/mcm", "share_of_atoms": 0.342, "formation_energy_eV_per_atom": -2.963, "structure_is_from": "the Materials Project"}, {"formula": "Er2Si2O7", "space_group": "C2/m", "share_of_atoms": 0.145, "formation_energy_eV_per_atom": -3.546, "structure_is_from": "the Materials Project"}, {"formula": "H2O", "space_group": "Cmc2_1", "share_of_atoms": 0.04, "formation_energy_eV_per_atom": -1.045, "structure_is_from": "the Materials Project"}], "energy_above_that_mixture_meV_per_atom": -25}, "measured": ["Measured: volume 13.73 Å³/atom (293 K, diffraction)."], "structure": {"cell": {"a": 13.141, "b": 13.466, "c": 5.846}, "sites": [["K", "4c", 0.1273, 0.25, 0.0815], ["K", "8d", 0.1379, 0.0151, 0.4135], ["Er", "4c", 0.4596, 0.25, 0.9135], ["H", "8d", 0.0713, 0.0619, 0.8859], ["Si", "4c", 0.2474, 0.25, 0.5853], ["Si", "8d", 0.0986, 0.6035, 0.9126], ["O", "4c", 0.1261, 0.25, 0.5756], ["O", "4c", 0.2962, 0.25, 0.8351], ["O", "8d", 0.0313, 0.6307, 0.1354], ["O", "8d", 0.0429, 0.6305, 0.6765], ["O", "8d", 0.1305, 0.0166, 0.9133], ["O", "8d", 0.2128, 0.6532, 0.9336]], "relaxed_in": "r²SCAN", "before_relaxation": {"source": "a calculated one from the Materials Project", "space_group": "Pnma", "cell": {"a": 13.241, "b": 13.749, "c": 5.935}, "sites": [["K", "4c", 0.1255, 0.25, 0.0812], ["K", "8d", 0.1385, 0.0138, 0.4108], ["Er", "4c", 0.4581, 0.25, 0.9091], ["H", "8d", 0.0696, 0.0594, 0.8866], ["Si", "4c", 0.2457, 0.25, 0.5831], ["Si", "8d", 0.0994, 0.6053, 0.9083], ["O", "4c", 0.1242, 0.25, 0.5713], ["O", "4c", 0.2945, 0.25, 0.8318], ["O", "8d", 0.0304, 0.632, 0.1284], ["O", "8d", 0.0466, 0.6326, 0.67], ["O", "8d", 0.1293, 0.014, 0.9087], ["O", "8d", 0.2144, 0.6535, 0.9337]]}}, "notes_on_the_results": {"notes": ["Through its 6 O, Er shares corners with 6 Si. Through its 4 O, Si1 shares corners with 2 Er and 2 Si (Si–O–Si 130°). Through its 4 O, Si2 shares corners with 2 Er and 1 Si (Si–O–Si 130°). That count leaves out K.", "The formation energy is relative to bcc K, hcp Er (taken without spin, though weak 5d moments would lower that metal by about 20 meV per atom in r²SCAN with 4f frozen), H₂ molecules, diamond Si and O₂ molecules.", "The relaxed crystal is itself among the listed phases, one from the Materials Project, and the Materials Project or the COD lists a sample in its space group.", "No moments survive from a start with parallel spins.", "The band gap is direct, at Γ."]}, "run_times": {"relaxation_and_ground_state": ["The learned potential PET-OMat, first guess at the structure, which DFT may not use (76 atoms): 12 s on 4 vCPUs (Intel Xeon).", "Our DFT code, r²SCAN single point, 2 runs (76 atoms): 23 s (8 k-points, spin-polarised) and 24 s (40 k-points) on 16 vCPUs (AMD EPYC).", "Our DFT code, r²SCAN relaxation (76 atoms, 8 k-points, 6 steps): 35 s on 16 vCPUs (AMD EPYC).", "Our DFT code, r²SCAN single point with band energies, 2 runs (76 atoms, 8 k-points): 19 s (bands at 5 k-points) and 64 s (bands at 56 k-points) on 16 vCPUs (AMD EPYC).", "Together these used 45 vCPU-minutes."]}}